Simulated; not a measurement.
{"formula": "CsAuPSe2S", "space_group": "C2/m", "property": "electric field gradients and quadrupole couplings", "method": {"name": "r²SCAN+rVV10", "program": "dft", "known_error": "These runs use's own PAW data, which differ from the ground state's."}, "notes": ["The gradients are for atoms at rest. Vzz is the tensor's principal value of largest size. A coupling is the size of eQVzz/h, for the isotope's tabulated quadrupole moment Q (Stone, IAEA, INDC(NDS)-0833, 2021).", "Spin–orbit coupling is left out, which can move the gradients at and beside Au. In our tests it moved some heavy elements' by next to nothing, and Bi's in Bi₂Se₃ by over half.", "The remaining notes are on the crystal's structure and ground state.", "The gap in r²SCAN+rVV10 is typically 20 to 30% too narrow, by our tests."], "caution": "Some of these results are doubtful; see the notes after them.", "values": {"sites": {"Cs": {"Vzz_1e21_V_per_m2": 4.01, "asymmetry": 0.04, "isotope": "133Cs", "quadrupole_coupling_size_MHz": 0.333, "highest_NQR_line_MHz": 0.071}, "Au": {"Vzz_1e21_V_per_m2": -49.1, "asymmetry": 0.06, "Vzz_axis": "towards a neighbouring Se", "isotope": "197Au", "quadrupole_coupling_size_MHz": 650, "highest_NQR_line_MHz": 325}, "P": {"Vzz_1e21_V_per_m2": -2.19, "asymmetry": 0.3}, "Se": {"Vzz_1e21_V_per_m2": 41.6, "asymmetry": 0.98}, "S": {"Vzz_1e21_V_per_m2": 19.4, "asymmetry": 0.12, "isotope": "33S", "quadrupole_coupling_size_MHz": 32.6, "highest_NQR_line_MHz": 16.3}}}, "structure": {"cell": {"a": 12.617, "b": 7.316, "c": 8.141, "beta": 112.42}, "sites": [["Cs", "4i", 0.2038, 0, 0.7573], ["Au", "4g", 0, 0.2457, 0], ["P", "4i", 0.4751, 0, 0.351], ["Se", "8j", 0.0668, 0.248, 0.3202], ["S", "4i", 0.3063, 0, 0.2296]], "relaxed_in": "r²SCAN+rVV10", "starting_structure": "a calculated one from the Open Quantum Materials Database"}, "ground_state": {"method": "r²SCAN+rVV10", "program": "dft", "energy_above_hull_meV_per_atom": 0, "magnetic_order": "none"}, "notes_on_the_results": {"notes": ["By Löwdin's projections in the DFT code, Au's d orbitals hold 9.71 electrons, and dxy + dx²−y² − (dxz + dyz)/2 − dz² is +0.22, with z along the axis of Vzz. These counts move charge from anions to cations, so they compare only between sites with like neighbours, and to about 0.03 electron. A positive imbalance makes Vzz more positive, but uneven p orbitals, which aren't counted, often outweigh it.", "The gradient at Au is less sure than the known error says. Those of linear gold(I) were 11 to 38% too small, and those of square-planar gold(III) up to 1.9 mm/s off, most of all where the measured one is near zero.", "Where the asymmetry is near 1, Vzz's sign and axis say little."]}, "run_times": {"this_property": ["r²SCAN+rVV10 single point with electric field gradients (12 atoms, 5×5×5 k-mesh): 76 s on 4 vCPUs (Intel Xeon).", "r²SCAN+rVV10 single point (12 atoms, 5×5×5 k-mesh): 22 s on 16 vCPUs (Intel Xeon).", "Together these used 11 vCPU-minutes."]}}